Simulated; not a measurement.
{"step": "BH2OC(CH3)(CHC(CH3)(O))* → BHOC(CH3)(CHC(CH3)(O))* + H*", "face": "Co(0001)", "about": "Part of a network of reactions for the thermal atomic layer deposition of Co on itself. The slab was cut from the crystal at rev-vdW-DF2's lattice (a = 2.478, c = 4.003 Å), and is 6.0 Å thick, with its lowest 50% of atoms held. It's a magnet in rev-vdW-DF2, with up to 1.7 μB on an atom, and the learned potentials that proposed its structures take no spin. In rev-vdW-DF2's tests of this slab with Cl, CO and an adatom, a finer k-mesh than the energies' moved an energy of adsorption by up to 0.02 eV (1.2%), a wider cell (where the site was the same) by 0.01 eV (0.7%), and more held layers by 0.02 eV (0.9%), where the percentages are of those energies' mean size. r²SCAN+rVV10 makes the clean slab a stronger magnet than rev-vdW-DF2 does (1.80 μB an atom against 1.67), and can stand apart on it: counted from CH₄ and H₂, it puts a C atom 0.67 eV higher, against at most 0.13 on the pure metals without spin.", "method": "Plane-wave PAW DFT in our DFT code. rev-vdW-DF2 made the structures and vibrations, from starts that learned potentials proposed, and r²SCAN+rVV10, optB88-vdW and RPBE are single points on those structures. optB88-vdW is close kin to rev-vdW-DF2, so their agreement shows little, and RPBE has no dispersion, so it binds large fragments too weakly. A star marks what is adsorbed. Each fragment is alone in its cell on a clean face, where a film that grows is crowded and rough. Energies are electronic, with no zero-point energy unless they say so. The slab is Co64, with its lowest 32 atoms held, in a cell of 0.85 nm² by 22.5 Å, with a dipole correction. Its k-mesh is 2×2 shifted for structures and 3×3 shifted for energies, which are extrapolated from a Gaussian smearing of 0.2 eV. Each energy had a search for lower electronic states. rev-vdW-DF2's also tested for a magnet, and the other methods have spin only where it found one. Wavenumbers are with the slab held still, so by the reduced mass the stretch of a bond to one of its atoms is too low, by up to about half where that atom is much the lighter. Reactants and products are each at their lowest found, and apart, from runs that aren't among those timed here. Free molecules and solids were relaxed in rev-vdW-DF2 too, in cells and meshes of their own, and each method has one cutoff for them and the slab. Atoms count as bonded within 1.22 times the sum of their covalent radii plus 0.1 Å, and hollows of different stacking aren't told apart.", "search": "The learned potential PET-MAD began 18 scans and 40 guesses with the bonds half made, and refined the lowest, which it also tried at 24 other places. Another learned potential climbed from 32 copies of the lowest tops. DFT tried 4 of the lowest paths, and a lower one may exist. Moves between sites and conformers are taken to be faster than the step. One calculator jumped between all these structures, which is the likely cause of any warning on its trajectory's energy.", "known_errors": ["Against 15 barriers of small molecules on Ru, Rh, Ir and NiAl, derived from measurements (three are those of functionals that match molecular beams, one of them RPBE), the mean absolute error was 0.41 eV (46% of the mean size) in rev-vdW-DF2, 0.50 (55%) in r²SCAN+rVV10, 0.35 (39%) in optB88-vdW and 0.16 (18%) in RPBE. On average rev-vdW-DF2 put the 7 from the gas 0.56 eV (77%) too low, the 5 splittings on the surface 0.29 eV (31%) too low and the 3 recombinations 0.28 eV (22%) too high. In rev-vdW-DF2, 29 differences between them of over 0.2 eV (0.87 on average) were 58% off, and 86% had the right sign. So rev-vdW-DF2 missed our pass mark (0.2 eV and 25%, with differences under 50% off and 85% right in sign). RPBE met it. Trends between faces are barely tested. No measured case had a halogen, a precursor or a large ligand, or was on Mo or a silicide.", "A random 162 steps were searched again on PET-MAD alone, about three times as hard and from another seed. In rev-vdW-DF2 its top was over 0.1 eV lower (about 14% of a typical barrier) in 24, and that much higher in 11. Only 10 of the lower ones were converged saddles that lead to the products, and those were at most 0.5 eV lower.", "As a test of the program alone, VASP made r²SCAN+rVV10 single points on the same structures for 1099 steps of smaller fragments without spin. Its barriers differed from our DFT code's by a mean 0.004 eV (0.6% of their mean size), and by at most 0.03."], "outcome": "The top is a saddle that was converged on DFT's forces, with a negative curvature along its mode. DFT relaxations from its two sides gave the structures before and after it. Those could stop at 0.05 eV/Å, so either may be a shelf and no true minimum.", "top_above_the_reactants_eV": {"rev-vdW-DF2": 0.18, "r²SCAN+rVV10": 0.44, "optB88-vdW": 0.21, "RPBE": 0.18, "range": "0.26 eV, 103% of their mean size (0.26 eV without RPBE)"}, "top_above_the_free_molecule_eV": {"rev-vdW-DF2": -1.47, "r²SCAN+rVV10": -1.46, "optB88-vdW": -1.26, "RPBE": 0.84, "range": "2.31 eV, 184% of their mean size (0.21 eV without RPBE)", "signs": "differ, but only by RPBE's"}, "reaction_energy_eV": {"rev-vdW-DF2": -0.25, "r²SCAN+rVV10": -0.15, "optB88-vdW": -0.25, "RPBE": -0.35, "range": "0.20 eV, 80% of their mean size (0.10 eV without RPBE)", "signs": "agree"}, "rates": {"about": "By transition-state theory, at kT/h over the highest in free energy of the top and the two sides, with no tunnelling, diffusion or count of equivalent paths. Where two fragments meet, a constant is per site, and is to be multiplied by both coverages. The adsorbate's atoms vibrate harmonically on a rigid slab, with imaginary modes and those under 50 cm⁻¹ raised to that, which understates the entropy of what is loosely bound.", "°C": [200, 300, 400], "forward": {"rev-vdW-DF2_zero_point_change_to_the_top_eV": -0.1, "rev-vdW-DF2_prefactor_over_the_top_at_300_°C_per_s": "1.9e+13", "log10_rate_constant_per_s": {"rev-vdW-DF2": [12.3, 12.6, 12.8], "r²SCAN+rVV10": [9.6, 10.3, 10.8], "optB88-vdW": [12.1, 12.4, 12.6], "RPBE": [12.4, 12.6, 12.8], "range": [2.8, 2.3, 2.0], "range_without_RPBE": [2.7, 2.3, 2.0]}}, "backward": {"rev-vdW-DF2_zero_point_change_to_the_top_eV": -0.05, "rev-vdW-DF2_prefactor_over_the_top_at_300_°C_per_s": "1.7e+13", "log10_rate_constant_per_s": {"rev-vdW-DF2": [9.1, 9.9, 10.5], "r²SCAN+rVV10": [7.4, 8.5, 9.2], "optB88-vdW": [8.9, 9.7, 10.3], "RPBE": [8.1, 9.1, 9.7], "range": [1.7, 1.4, 1.3], "range_without_RPBE": [1.7, 1.4, 1.3]}}, "from_the_gas": {"about": "Of an ideal gas that is trapped at every collision, and then either leaves or takes this step, on 15 sites a nm².", "collisions_per_site_and_s_at_10_Pa": [7600.0, 6900.0, 6400.0], "log10_chance_per_collision": {"rev-vdW-DF2": [0.0, 0.0, 0.0], "r²SCAN+rVV10": [0.0, 0.0, 0.0], "optB88-vdW": [0.0, 0.0, 0.0], "RPBE": [-13.2, -11.9, -10.9], "range": [13.2, 11.9, 10.9], "range_without_RPBE": [0.0, 0.0, 0.0]}}}, "in_rev-vdW-DF2": {"apart": {"BH2OC(CH3)(CHC(CH3)(O))*": "B to 3 Co; H to 1 Co; C to 1 Co (×3); O to 2 Co", "BHOC(CH3)(CHC(CH3)(O))*": "B to 3 Co; H to 1 Co; C to 1 Co (×2); C to 2 Co; O to 2 Co", "H*": "H to 3 Co"}, "along_the_path": {"before": {"eV_against_the_top_on_the_structures_mesh": -0.13, "parting_B1–H2_Å": 1.33, "bonded": "B to 3 Co; H to 1 Co (×2); C to 1 Co (×3); O to 2 Co"}, "top": {"eV_against_the_top_on_the_structures_mesh": 0.0, "parting_B1–H2_Å": 1.82, "bonded": "B to 3 Co; H to 1 Co (×2); C to 1 Co (×2); C to 2 Co; O to 2 Co"}, "after": {"eV_against_the_top_on_the_structures_mesh": -0.21, "parting_B1–H2_Å": 2.75, "bonded": "B to 3 Co; H to 3 Co; H to 1 Co; C to 1 Co (×2); C to 2 Co; O to 2 Co"}}, "at_the_top": {"bonds_to_the_slab_Å": {"B1–Co(s)": [1.95, 2.11, 2.17], "H2–Co(s)": [1.53], "H3–Co(s)": [1.77], "C5–Co(s)": [2.01], "C10–Co(s)": [2.17, 2.32], "C12–Co(s)": [1.99], "O17–Co(s)": [2.03, 2.1]}, "own_bonds_Å": {"B1–H3": 1.3, "B1–O4": 1.4, "O4–C5": 1.44, "C5–C6": 1.51, "C5–C10": 1.47, "C10–C12": 1.46, "C12–C13": 1.5, "C12–O17": 1.37}, "bader_charge_e": -1.03, "bader_charges_e": {"B1": 1.15, "O4": -1.27, "C5": 0.33, "C6": 0.04, "C10": -0.18, "C12": 0.46, "C13": 0.02, "O17": -1.05}, "work_function_eV": {"clean": 5.21, "with_it": 4.3}, "d_band_centre_of_the_bonded_atoms_when_clean_eV": -1.39, "moment_of_the_cell_μB": {"clean": 106.89, "with_it": 104.13}, "largest_move_of_a_slab_atom_Å": 0.14, "wavenumbers_cm-1": "544i 88 98 113 158 178 195 228 250 256 267 316 336 343 382 418 437 479 499 534 613 671 711 772 877 942 965 989 995 1044 1084 1123 1155 1183 1226 1310 1345 1347 1408 1411 1419 1428 1765 1866 2802 2903 2905 2953 2983 3015 3072", "structure_Å": "B1 0.00 0.00 1.47; H2 -1.78 -0.38 1.36; H3 0.09 1.24 1.85; O4 0.57 -0.91 2.37; C5 0.40 -2.31 2.09; C6 -0.64 -2.90 3.01; H7 -1.62 -2.41 2.88; H8 -0.32 -2.75 4.06; H9 -0.77 -3.97 2.83; C10 1.62 -3.08 1.85; H11 1.51 -4.17 2.06; C12 3.00 -2.60 1.95; C13 3.45 -1.51 2.88; H14 4.39 -1.07 2.53; H15 3.64 -1.96 3.87; H16 2.69 -0.73 3.00; O17 3.99 -3.48 1.61; Co(s) -1.14 -0.52 -0.03; Co(s) 1.44 -0.47 -0.09; Co(s) 0.19 1.62 0.13; Co(s) 0.16 -2.62 0.11; Co(s) 2.62 -2.56 -0.01; Co(s) 3.90 -4.81 0.08; Co(s) 5.16 -2.66 0.06"}}, "notes": ["In RPBE the reactant lies above the free molecule at this structure, so that method's rates here mean little.", "No barrier was sought between the gas and its adsorbed state."], "run_times": ["a search for a fragment's poses with the learned potential PET-MAD (81 atoms): 1,221 s on 16 vCPUs (AMD EPYC).", "a search for a step's saddles with the learned potential PET-MAD (81 atoms): 1,228 s on 16 vCPUs (Intel Xeon).", "rev-vdW-DF2 search for a saddle and its ends in our DFT code, with the learned potential PET-MAD choosing the steps, 2 runs (81 atoms): 876 to 2,818 s each on 16 vCPUs (AMD EPYC, Intel Xeon).", "rev-vdW-DF2 relaxation of a slab in our DFT code (64 atoms): 82 s on 16 vCPUs (Intel Xeon).", "rev-vdW-DF2 single point on a slab in our DFT code, with a search for lower electronic states, 3 runs (64 to 81 atoms): 138 to 294 s each on 16 vCPUs (AMD EPYC, Intel Xeon).", "r²SCAN+rVV10 single point on a slab in our DFT code, with a search for lower electronic states, 2 runs (64 to 81 atoms): 241 to 454 s each on 16 vCPUs (AMD EPYC).", "optB88-vdW single point on a slab in our DFT code, with a search for lower electronic states, 2 runs (64 to 81 atoms): 148 to 277 s each on 16 vCPUs (AMD EPYC, Intel Xeon).", "RPBE single point on a slab in our DFT code, with a search for lower electronic states, 2 runs (64 to 81 atoms): 124 to 368 s each on 16 vCPUs (AMD EPYC, Intel Xeon).", "searches for saddles and their ends with a learned potential, and not DFT (81 atoms): 7 s on one shared H100.", "rev-vdW-DF2 force constants of an adsorbate by finite differences in our DFT code, 3 runs (81 atoms): 649 to 2,407 s each on 16 vCPUs (AMD EPYC, Intel Xeon)."]}